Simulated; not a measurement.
{"material": "amorphous As₅₀Se₃₄Te₁₆", "nominal_atomic_percent": {"As": 50.0, "Se": 34.0, "Te": 16.0}, "how_its_cells_were_made": "A learned potential (a NEP) cooled 6 melts of about 100 atoms (starting temperature 1200 K) at 0.7 K/ps, under 0.3 GPa, and another, PET-MAD, annealed them. VASP, in r²SCAN+rVV10 without spin, then relaxed each glass's atoms and volume at 0 K. The melts were cooled under a load, which was chosen to bring six trial glasses near their measured densities. So fast a quench leaves more disorder than a real glass has, and the composition may really crystallise or unmix.", "cell": "Number 3 of 6. One cell's values scatter about the glass's.", "atoms_in_the_cell": {"As": 50, "Se": 34, "Te": 16}, "structure": {"method": "A learned potential's quench, last relaxed in r²SCAN+rVV10 by our DFT code.", "cubic_cell_side_angstrom": 14.406, "positions_angstrom": {"As": [[12.49, 6.67, 11.46], [7.33, 0.66, 10.29], [1.36, 2.08, 6.17], [7.63, 0.76, 7.86], [9.27, 12.58, 4.2], [5.26, 6.64, 10.83], [6.71, 9.78, 5.35], [8.41, 7.65, 13.59], [7.92, 9.56, 7.53], [9.11, 13.11, 7.58], [13.73, 12.46, 10.89], [0.89, 14.17, 11.74], [2.81, 13.12, 13.01], [8.95, 10.07, 4.25], [10.52, 0.09, 12.29], [12.07, 13.15, 13.73], [8.0, 4.61, 1.47], [7.63, 3.8, 10.71], [11.02, 5.51, 8.66], [6.56, 10.71, 13.42], [3.56, 6.56, 8.95], [5.17, 2.71, 2.35], [11.44, 7.81, 9.5], [11.47, 13.92, 1.61], [3.88, 12.93, 3.36], [4.45, 9.85, 12.48], [1.37, 6.78, 1.66], [8.86, 5.1, 3.72], [11.45, 5.86, 1.28], [7.64, 12.63, 10.81], [2.24, 4.46, 1.15], [0.23, 3.78, 4.78], [12.8, 12.13, 2.72], [0.47, 14.15, 8.38], [2.75, 8.69, 10.04], [13.61, 8.36, 8.35], [3.25, 8.63, 4.29], [6.6, 1.84, 13.68], [2.59, 5.27, 13.24], [4.85, 1.21, 5.74], [14.35, 0.05, 5.92], [0.67, 11.72, 8.91], [13.9, 0.45, 13.68], [10.13, 3.64, 11.22], [4.4, 3.36, 10.01], [12.43, 3.8, 5.87], [7.93, 4.36, 7.07], [13.42, 8.74, 2.33], [4.95, 7.89, 7.42], [4.58, 6.77, 5.22]], "Se": [[10.41, 5.73, 12.33], [11.58, 10.25, 1.84], [2.84, 12.23, 5.41], [5.25, 11.02, 2.66], [9.86, 9.42, 12.68], [5.85, 14.05, 4.14], [7.04, 11.89, 7.56], [12.69, 14.16, 9.46], [6.74, 8.87, 0.52], [5.56, 5.02, 1.77], [7.69, 3.35, 4.83], [11.61, 12.36, 4.8], [9.8, 12.45, 9.77], [13.12, 10.75, 7.9], [3.31, 8.15, 1.91], [7.41, 6.07, 9.85], [1.12, 7.2, 13.69], [12.22, 6.9, 3.3], [13.24, 4.75, 7.92], [9.49, 7.35, 1.35], [6.01, 8.95, 10.84], [0.37, 8.62, 10.43], [10.68, 3.91, 2.58], [14.28, 3.9, 0.89], [9.28, 2.54, 8.02], [8.61, 13.2, 12.98], [9.83, 5.98, 6.66], [4.39, 1.72, 0.29], [6.7, 7.55, 4.35], [1.99, 3.4, 9.83], [3.86, 11.83, 11.21], [9.39, 12.73, 1.79], [2.88, 1.66, 4.37], [10.02, 9.83, 6.42]], "Te": [[7.68, 1.94, 1.76], [4.74, 3.84, 7.52], [12.02, 1.21, 6.15], [5.83, 12.55, 0.7], [1.2, 3.28, 12.25], [13.9, 9.57, 4.8], [3.2, 9.87, 7.77], [0.99, 13.88, 1.24], [13.91, 2.25, 2.78], [4.7, 0.73, 10.3], [1.15, 7.4, 5.17], [10.13, 2.35, 13.56], [12.19, 8.61, 13.23], [3.81, 13.73, 7.33], [6.47, 4.36, 13.02], [1.57, 11.4, 0.14]]}}, "density": {"method": "The volume that VASP's r²SCAN+rVV10 gave after the learned potential's quench.", "known_error": "It was about 4% under the measured density in 32 chalcogenide glasses and films.", "g_per_cm3": 4.71}, "thermal_conductivity": {"method": "Calculated by the harmonic theory of Allen and Feldman, in r²SCAN+rVV10 without spin, by our plane-wave PAW DFT code. That relaxed the cell's atoms again at its volume, to 0.003 eV/Å, and found its force constants by perturbation theory, at 300 eV and Γ. They were interpolated to 4×4×4 wavevectors, with the long-ranged forces of the Born charges. A mode's diffusivity sums its couplings to the others by the heat flux, and we gave that sum's delta function a Gaussian's standard deviation of 0.37 meV, which is four spacings of the lower half of the modes. The modes have Bose–Einstein statistics, and the structure is frozen at every temperature. Anharmonicity, the long free paths of sound waves, any electrons' heat and a film's interfaces are left out.", "known_error": "It usually reads low, and it failed its check on changes. For about 35 chalcogenide glasses and films at room temperature, it gave a median of about 0.75 of the measured value, and 0.6 to 1.15 for eight in ten. Most bulk selenides read about 0.7, as did Ge₂Sb₂Te₅, the best-measured film, while one laboratory's films and two Te-rich glasses mostly read high. It followed the changes among bulk Ge–Ga–Se glasses, but among like tellurides it did worse than assuming none. Other temperatures are unchecked, and many such glasses soften or crystallise below 600 K.", "at_300_k_w_per_m_k": 0.146, "along_x_y_and_z_at_300_k_w_per_m_k": [0.141, 0.135, 0.16], "by_temperature_w_per_m_k": {"100 K": 0.133, "150 K": 0.14, "200 K": 0.143, "250 K": 0.145, "300 K": 0.146, "400 K": 0.146, "500 K": 0.147, "600 K": 0.147}}, "dielectric_response": {"method": "Perturbation theory in r²SCAN+rVV10 by our DFT code, on one shifted k-point, with the ions' part from the harmonic modes at Γ. One soft mode can dominate that part in a cell.", "known_error": "These weren't checked against measurements, and defect levels in a quenched cell's gap can inflate them. In 99 chalcogenide cells the electronic constant was a median 6% above that of a method in VASP, and the static one 9%. In this cell, the program warned that the k-points may be too few for this response.", "electronic_dielectric_constant": 10.2, "static_dielectric_constant": 14.3, "mean_born_charges_e": {"As": 1.0, "Se": -1.31, "Te": -0.32}}, "run_times": ["r²SCAN+rVV10 relaxation, perturbation theory with a field and Allen–Feldman sums in our DFT code (100 atoms): 779 s on 16 vCPUs (AMD EPYC)."]}